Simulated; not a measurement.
{"series": "Dopants on 3.12% of the Al sites of InAlP₂ (3.4×10²⁰ cm⁻³)", "what_changes": "the dopant", "about": "These values are gathered from the members' own records, and the series may have further members that aren't given here. A pair of members is compared in the methods that have both. The methods disagree on it if two put it in opposite orders, each by more than any stated margin, and it's otherwise too close to tell if one is within that margin. Signs are counted likewise. A percentage is null where the mean size is within the margin. Agreement between methods doesn't show that they're right.", "quantities": [{"quantity": "free electrons for each dopant, with holes negative", "methods_and_checks": ["Plane-wave PAW calculations in VASP 6.6.1 (our patched build) of ordered supercells with the undoped lattice, on r²SCAN's structures (with rVV10 in a layered host), with no spin–orbit coupling. Our own script unfolds their bands onto the host's."], "members": [{"member": "Be", "note": "In TASK the conduction edge is another state than in the other methods.", "r²SCAN": -1.0, "TASK": -1.0, "LAK": -1.0}, {"member": "C", "note": "It lowers its site's symmetry to the point group m. Another site or form lies close, and the other methods might prefer it. In r²SCAN, TASK and LAK it has a moment. In r²SCAN, TASK and LAK other states lie between the host's edges, so the cell's own gap is narrower. In TASK the conduction edge is another state than in the other methods.", "r²SCAN": 0.0, "TASK": 0.0, "LAK": 0.0}, {"member": "Mg", "note": "In TASK the conduction edge is another state than in the other methods.", "r²SCAN": -1.0, "TASK": -1.0, "LAK": -1.0}, {"member": "Si", "note": "In TASK the conduction edge is another state than in the other methods.", "r²SCAN": 1.0, "TASK": 1.0, "LAK": 1.0}, {"member": "Zn", "note": "In TASK the conduction edge is another state than in the other methods.", "r²SCAN": -1.0, "TASK": -1.0, "LAK": -1.0}, {"member": "Ge", "note": "In r²SCAN, TASK and LAK it has a moment. In r²SCAN, TASK and LAK other states lie between the host's edges, so the cell's own gap is narrower. In TASK the conduction edge is another state than in the other methods.", "r²SCAN": 0.0, "TASK": 0.0, "LAK": 0.0}, {"member": "Cd", "note": "In TASK the conduction edge is another state than in the other methods.", "r²SCAN": -1.0, "TASK": -1.0, "LAK": -1.0}, {"member": "Sn", "note": "In r²SCAN, TASK and LAK it has a moment. In r²SCAN its carriers are neither clearly free nor clearly bound. In TASK and LAK other states lie between the host's edges, so the cell's own gap is narrower. In TASK the conduction edge is another state than in the other methods.", "TASK": 0.0, "LAK": 0.0}], "agreement": {"margin": 0.15, "all methods": {"on_each_member's_sign": {"agree": 5, "disagree": 0, "too_close_to_tell": 3}, "on_each_pair's_order": {"agree": 19, "disagree": 0, "too_close_to_tell": 9}}, "LAK against TASK": {"on_each_member's_sign": {"agree": 5, "disagree": 0, "too_close_to_tell": 3}, "on_each_pair's_order": {"agree": 19, "disagree": 0, "too_close_to_tell": 9}, "mean_difference": 0.0, "mean_absolute_difference_as_percent_of_the_mean_size": 0.0, "mean_absolute_difference_in_changes_between_members_as_percent_of_their_mean_size": 0.0}, "r²SCAN against TASK": {"on_each_member's_sign": {"agree": 5, "disagree": 0, "too_close_to_tell": 2}, "on_each_pair's_order": {"agree": 14, "disagree": 0, "too_close_to_tell": 7}, "mean_difference": 0.0, "mean_absolute_difference_as_percent_of_the_mean_size": 0.0, "mean_absolute_difference_in_changes_between_members_as_percent_of_their_mean_size": 0.0}}}, {"quantity": "the gap between the cell's own filled and empty bands, at the undoped lattice, in eV", "methods_and_checks": ["Plane-wave PAW calculations in VASP 6.6.1 (our patched build) of ordered supercells with the undoped lattice, on r²SCAN's structures (with rVV10 in a layered host), with no spin–orbit coupling. Our own script unfolds their bands onto the host's. It's over the k-points that were run, and counts the dopant's own bands. It's negative where they overlap, and isn't given where the carriers are clearly free or a band is partly filled. "], "members": [{"member": "Be", "note": "In TASK the conduction edge is another state than in the other methods."}, {"member": "C", "note": "It lowers its site's symmetry to the point group m. Another site or form lies close, and the other methods might prefer it. In r²SCAN, TASK and LAK it has a moment. In r²SCAN, TASK and LAK other states lie between the host's edges, so the cell's own gap is narrower. In TASK the conduction edge is another state than in the other methods.", "r²SCAN": 0.95, "TASK": 1.025, "LAK": 1.065}, {"member": "Mg", "note": "In TASK the conduction edge is another state than in the other methods."}, {"member": "Si", "note": "In TASK the conduction edge is another state than in the other methods."}, {"member": "Zn", "note": "In TASK the conduction edge is another state than in the other methods."}, {"member": "Ge", "note": "In r²SCAN, TASK and LAK it has a moment. In r²SCAN, TASK and LAK other states lie between the host's edges, so the cell's own gap is narrower. In TASK the conduction edge is another state than in the other methods.", "r²SCAN": -0.009, "TASK": 0.182, "LAK": 0.183}, {"member": "Cd", "note": "In TASK the conduction edge is another state than in the other methods."}, {"member": "Sn", "note": "In r²SCAN, TASK and LAK it has a moment. In r²SCAN its carriers are neither clearly free nor clearly bound. In TASK and LAK other states lie between the host's edges, so the cell's own gap is narrower. In TASK the conduction edge is another state than in the other methods.", "TASK": 0.134, "LAK": 0.193}], "agreement": {"margin": 0.01, "all methods": {"on_each_member's_sign": {"agree": 2, "disagree": 0, "too_close_to_tell": 1}, "on_each_pair's_order": {"agree": 2, "disagree": 0, "too_close_to_tell": 1}}, "LAK against TASK": {"on_each_member's_sign": {"agree": 3, "disagree": 0}, "on_each_pair's_order": {"agree": 2, "disagree": 0, "too_close_to_tell": 1}, "mean_difference": 0.0333, "mean_absolute_difference_as_percent_of_the_mean_size": 7.5, "mean_absolute_difference_in_changes_between_members_as_percent_of_their_mean_size": 6.5}, "r²SCAN against TASK": {"on_each_member's_sign": {"agree": 1, "disagree": 0, "too_close_to_tell": 1}, "on_each_pair's_order": {"agree": 1, "disagree": 0}, "mean_difference": -0.133, "mean_absolute_difference_as_percent_of_the_mean_size": 22.0, "mean_absolute_difference_in_changes_between_members_as_percent_of_their_mean_size": 13.8}}}, {"quantity": "the change in the gap between the host's band edges, at the undoped lattice, in eV", "methods_and_checks": ["Plane-wave PAW calculations in VASP 6.6.1 (our patched build) of ordered supercells with the undoped lattice, on r²SCAN's structures (with rVV10 in a layered host), with no spin–orbit coupling. Our own script unfolds their bands onto the host's. None of these functionals has the carriers' dynamical screening, which narrows a real doped crystal's gap, and only the hybrid has part of their exchange. The gap's narrowing by carriers missed our check: for Si in β-Ga₂O₃ and Zn in GaAs, HSE06 gave only about 12% of that inferred from measurements, and the meta-GGAs about 5%. For 11 isovalent dopants in tetrahedral hosts and In₂O₃, HSE06's change of gap, with the lattice free, always had the measured sign, and a median error of 0.02 eV, or 18% (15 to 34% in the meta-GGAs). It missed our check on the differences between one host's dopants. The array's shape matters. For 147 dopants in two shapes of cell, scaled to one concentration, r²SCAN's change of gap differed by a median of 0.012 eV (28% of it), and for one in ten by over 0.04 eV, or more than its own size. The edges are the host's own, at Γ and at M, and each is the mean of any states that the dopant splits, at one k-point of the cell. Its own states, a split-off one or another valley may lie further into the gap."], "members": [{"member": "Be", "note": "In TASK the conduction edge is another state than in the other methods.", "r²SCAN": -0.014, "TASK": -0.035, "LAK": -0.018}, {"member": "C", "note": "It lowers its site's symmetry to the point group m. Another site or form lies close, and the other methods might prefer it. In r²SCAN, TASK and LAK it has a moment. In r²SCAN, TASK and LAK other states lie between the host's edges, so the cell's own gap is narrower. In TASK the conduction edge is another state than in the other methods.", "r²SCAN": 0.011, "TASK": -0.091, "LAK": -0.015}, {"member": "Mg", "note": "In TASK the conduction edge is another state than in the other methods.", "r²SCAN": -0.011, "TASK": -0.016, "LAK": -0.014}, {"member": "Si", "note": "In TASK the conduction edge is another state than in the other methods.", "r²SCAN": -0.027, "TASK": -0.031, "LAK": -0.027}, {"member": "Zn", "note": "In TASK the conduction edge is another state than in the other methods.", "r²SCAN": -0.024, "TASK": -0.031, "LAK": -0.028}, {"member": "Ge", "note": "In r²SCAN, TASK and LAK it has a moment. In r²SCAN, TASK and LAK other states lie between the host's edges, so the cell's own gap is narrower. In TASK the conduction edge is another state than in the other methods.", "r²SCAN": -0.003, "TASK": 0.018, "LAK": -0.004}, {"member": "Cd", "note": "In TASK the conduction edge is another state than in the other methods.", "r²SCAN": -0.032, "TASK": -0.035, "LAK": -0.037}, {"member": "Sn", "note": "In r²SCAN, TASK and LAK it has a moment. In r²SCAN its carriers are neither clearly free nor clearly bound. In TASK and LAK other states lie between the host's edges, so the cell's own gap is narrower. In TASK the conduction edge is another state than in the other methods.", "r²SCAN": -0.004, "TASK": 0.02, "LAK": -0.006}], "agreement": {"margin": 0.01, "all methods": {"on_each_member's_sign": {"agree": 5, "disagree": 1, "too_close_to_tell": 2}, "on_each_pair's_order": {"agree": 10, "disagree": 7, "too_close_to_tell": 11}}, "TASK against r²SCAN": {"on_each_member's_sign": {"agree": 5, "disagree": 1, "too_close_to_tell": 2}, "on_each_pair's_order": {"agree": 10, "disagree": 7, "too_close_to_tell": 11}, "mean_difference": -0.0121, "mean_absolute_difference_as_percent_of_the_mean_size": 148.4, "mean_absolute_difference_in_changes_between_members_as_percent_of_their_mean_size": 228.3}, "LAK against r²SCAN": {"on_each_member's_sign": {"agree": 5, "disagree": 1, "too_close_to_tell": 2}, "on_each_pair's_order": {"agree": 14, "disagree": 1, "too_close_to_tell": 13}, "mean_difference": -0.00562, "mean_absolute_difference_as_percent_of_the_mean_size": 35.7, "mean_absolute_difference_in_changes_between_members_as_percent_of_their_mean_size": 43.2}}}, {"quantity": "the change in the gap once the lattice is free, in eV", "methods_and_checks": ["Plane-wave PAW calculations in VASP 6.6.1 (our patched build) of ordered supercells with the undoped lattice, on r²SCAN's structures (with rVV10 in a layered host), with no spin–orbit coupling. Our own script unfolds their bands onto the host's. None of these functionals has the carriers' dynamical screening, which narrows a real doped crystal's gap, and only the hybrid has part of their exchange. The gap's narrowing by carriers missed our check: for Si in β-Ga₂O₃ and Zn in GaAs, HSE06 gave only about 12% of that inferred from measurements, and the meta-GGAs about 5%. For 11 isovalent dopants in tetrahedral hosts and In₂O₃, HSE06's change of gap, with the lattice free, always had the measured sign, and a median error of 0.02 eV, or 18% (15 to 34% in the meta-GGAs). It missed our check on the differences between one host's dopants. The array's shape matters. For 147 dopants in two shapes of cell, scaled to one concentration, r²SCAN's change of gap differed by a median of 0.012 eV (28% of it), and for one in ten by over 0.04 eV, or more than its own size. The edges are the host's own, at Γ and at M, and each is the mean of any states that the dopant splits, at one k-point of the cell. Its own states, a split-off one or another valley may lie further into the gap. To that is added the undoped host's change of gap, in r²SCAN, under the strain that would free the doped cell."], "members": [{"member": "Be", "note": "In TASK the conduction edge is another state than in the other methods.", "r²SCAN": -0.028, "LAK": -0.032}, {"member": "C", "note": "It lowers its site's symmetry to the point group m. Another site or form lies close, and the other methods might prefer it. In r²SCAN, TASK and LAK it has a moment. In r²SCAN, TASK and LAK other states lie between the host's edges, so the cell's own gap is narrower. In TASK the conduction edge is another state than in the other methods.", "r²SCAN": 0.0, "LAK": -0.026}, {"member": "Mg", "note": "In TASK the conduction edge is another state than in the other methods.", "r²SCAN": -0.009, "LAK": -0.012}, {"member": "Zn", "note": "In TASK the conduction edge is another state than in the other methods.", "r²SCAN": -0.03, "LAK": -0.034}, {"member": "Ge", "note": "In r²SCAN, TASK and LAK it has a moment. In r²SCAN, TASK and LAK other states lie between the host's edges, so the cell's own gap is narrower. In TASK the conduction edge is another state than in the other methods.", "r²SCAN": 0.003, "LAK": 0.002}, {"member": "Cd", "note": "In TASK the conduction edge is another state than in the other methods.", "r²SCAN": -0.027, "LAK": -0.031}, {"member": "Sn", "note": "In r²SCAN, TASK and LAK it has a moment. In r²SCAN its carriers are neither clearly free nor clearly bound. In TASK and LAK other states lie between the host's edges, so the cell's own gap is narrower. In TASK the conduction edge is another state than in the other methods.", "r²SCAN": 0.007, "LAK": 0.005}], "agreement": {"margin": 0.01, "LAK against r²SCAN": {"on_each_member's_sign": {"agree": 3, "disagree": 0, "too_close_to_tell": 4}, "on_each_pair's_order": {"agree": 11, "disagree": 0, "too_close_to_tell": 10}, "mean_difference": -0.00629, "mean_absolute_difference_as_percent_of_the_mean_size": 42.3, "mean_absolute_difference_in_changes_between_members_as_percent_of_their_mean_size": 40.0}}}, {"quantity": "the Fermi level's depth into the valence band, in eV", "methods_and_checks": ["Plane-wave PAW calculations in VASP 6.6.1 (our patched build) of ordered supercells with the undoped lattice, on r²SCAN's structures (with rVV10 in a layered host), with no spin–orbit coupling. Our own script unfolds their bands onto the host's. The rise of the absorption edge, or of the Fermi level over the valence edge, missed our check: for 10 donors in oxides and GaN, HSE06's was always above the measured one, by a median of 0.24 eV, or 82%, and the meta-GGAs' by 0.23 to 0.29 eV. It had the right order in 39 of the 41 pairs of one lab's samples that differ by over 0.05 eV. Between two shapes of cell, for 120 donors and acceptors in r²SCAN, the dopant's effect on the Fermi level differed by a median of 0.006 eV (2% of its depth), and for one in ten by over 0.04 eV (9%). Its effect on the mass differed by under 4% of the mass for nine in ten."], "members": [{"member": "Be", "note": "In TASK the conduction edge is another state than in the other methods.", "r²SCAN": 0.149, "TASK": 0.153, "LAK": 0.139}, {"member": "Mg", "note": "In TASK the conduction edge is another state than in the other methods.", "r²SCAN": 0.143, "TASK": 0.146, "LAK": 0.133}, {"member": "Zn", "note": "In TASK the conduction edge is another state than in the other methods.", "r²SCAN": 0.142, "TASK": 0.144, "LAK": 0.131}, {"member": "Cd", "note": "In TASK the conduction edge is another state than in the other methods.", "r²SCAN": 0.129, "TASK": 0.131, "LAK": 0.118}], "agreement": {"margin": 0.03, "all methods": {"on_each_member's_sign": {"agree": 4, "disagree": 0}, "on_each_pair's_order": {"agree": 0, "disagree": 0, "too_close_to_tell": 6}}, "TASK against r²SCAN": {"on_each_member's_sign": {"agree": 4, "disagree": 0}, "on_each_pair's_order": {"agree": 0, "disagree": 0, "too_close_to_tell": 6}, "mean_difference": 0.00275, "mean_absolute_difference_as_percent_of_the_mean_size": 2.0, "mean_absolute_difference_in_changes_between_members_as_percent_of_their_mean_size": null}, "LAK against r²SCAN": {"on_each_member's_sign": {"agree": 4, "disagree": 0}, "on_each_pair's_order": {"agree": 0, "disagree": 0, "too_close_to_tell": 6}, "mean_difference": -0.0105, "mean_absolute_difference_as_percent_of_the_mean_size": 7.5, "mean_absolute_difference_in_changes_between_members_as_percent_of_their_mean_size": null}}}, {"quantity": "the holes' optical mass, in free electron masses", "methods_and_checks": ["Plane-wave PAW calculations in VASP 6.6.1 (our patched build) of ordered supercells with the undoped lattice, on r²SCAN's structures (with rVV10 in a layered host), with no spin–orbit coupling. Our own script unfolds their bands onto the host's. The masses missed our check against measured plasma energies: for 10 pairs of host and dopant, HSE06's median error was 32%, and the meta-GGAs' 19 to 34%. In HSE06, Mo in In₂O₃ got no mass, and counts as a miss. P in Ge was within 1%, Sn in In₂O₃ about 10% too light, C in GaAs 45% too heavy, and Nb in SrTiO₃ 65% too light. Two labs' masses for Al in ZnO themselves differ by a factor of 1.8. Between two shapes of cell, for 120 donors and acceptors in r²SCAN, the dopant's effect on the Fermi level differed by a median of 0.006 eV (2% of its depth), and for one in ten by over 0.04 eV (9%). Its effect on the mass differed by under 4% of the mass for nine in ten."], "members": [{"member": "Be", "note": "In TASK the conduction edge is another state than in the other methods.", "r²SCAN": 0.585, "TASK": 0.577, "LAK": 0.633}, {"member": "Mg", "note": "In TASK the conduction edge is another state than in the other methods.", "r²SCAN": 0.604, "TASK": 0.596, "LAK": 0.653}, {"member": "Zn", "note": "In TASK the conduction edge is another state than in the other methods.", "r²SCAN": 0.59, "TASK": 0.583, "LAK": 0.64}, {"member": "Cd", "note": "In TASK the conduction edge is another state than in the other methods.", "r²SCAN": 0.613, "TASK": 0.61, "LAK": 0.673}], "agreement": {"margin": 0.05, "all methods": {"on_each_member's_sign": {"agree": 4, "disagree": 0}, "on_each_pair's_order": {"agree": 0, "disagree": 0, "too_close_to_tell": 6}}, "TASK against r²SCAN": {"on_each_member's_sign": {"agree": 4, "disagree": 0}, "on_each_pair's_order": {"agree": 0, "disagree": 0, "too_close_to_tell": 6}, "mean_difference": -0.0065, "mean_absolute_difference_as_percent_of_the_mean_size": 1.1, "mean_absolute_difference_in_changes_between_members_as_percent_of_their_mean_size": null}, "LAK against r²SCAN": {"on_each_member's_sign": {"agree": 4, "disagree": 0}, "on_each_pair's_order": {"agree": 0, "disagree": 0, "too_close_to_tell": 6}, "mean_difference": 0.0518, "mean_absolute_difference_as_percent_of_the_mean_size": 8.7, "mean_absolute_difference_in_changes_between_members_as_percent_of_their_mean_size": null}}}, {"quantity": "the holes' optical mass over that of the undoped host's rigid bands with as many, less one, in %", "methods_and_checks": ["Plane-wave PAW calculations in VASP 6.6.1 (our patched build) of ordered supercells with the undoped lattice, on r²SCAN's structures (with rVV10 in a layered host), with no spin–orbit coupling. Our own script unfolds their bands onto the host's. Between two shapes of cell, for 120 donors and acceptors in r²SCAN, the dopant's effect on the Fermi level differed by a median of 0.006 eV (2% of its depth), and for one in ten by over 0.04 eV (9%). Its effect on the mass differed by under 4% of the mass for nine in ten."], "members": [{"member": "Be", "note": "In TASK the conduction edge is another state than in the other methods.", "r²SCAN": 0.0, "TASK": 0.0, "LAK": 0.0}, {"member": "Mg", "note": "In TASK the conduction edge is another state than in the other methods.", "r²SCAN": 4.0, "TASK": 4.0, "LAK": 4.0}, {"member": "Zn", "note": "In TASK the conduction edge is another state than in the other methods.", "r²SCAN": 1.0, "TASK": 1.0, "LAK": 2.0}, {"member": "Cd", "note": "In TASK the conduction edge is another state than in the other methods.", "r²SCAN": 5.0, "TASK": 6.0, "LAK": 7.0}], "agreement": {"margin": 8.0, "all methods": {"on_each_member's_sign": {"agree": 0, "disagree": 0, "too_close_to_tell": 4}, "on_each_pair's_order": {"agree": 0, "disagree": 0, "too_close_to_tell": 6}}, "TASK against r²SCAN": {"on_each_member's_sign": {"agree": 0, "disagree": 0, "too_close_to_tell": 4}, "on_each_pair's_order": {"agree": 0, "disagree": 0, "too_close_to_tell": 6}, "mean_difference": 0.25, "mean_absolute_difference_as_percent_of_the_mean_size": null, "mean_absolute_difference_in_changes_between_members_as_percent_of_their_mean_size": null}, "LAK against r²SCAN": {"on_each_member's_sign": {"agree": 0, "disagree": 0, "too_close_to_tell": 4}, "on_each_pair's_order": {"agree": 0, "disagree": 0, "too_close_to_tell": 6}, "mean_difference": 0.75, "mean_absolute_difference_as_percent_of_the_mean_size": null, "mean_absolute_difference_in_changes_between_members_as_percent_of_their_mean_size": null}}}, {"quantity": "the lattice's mean linear strain over the dopants' density, in Å³", "methods_and_checks": ["r²SCAN in VASP 6.6.1 (our patched build): the stress of an ordered supercell, relaxed at the undoped lattice, over the host's stiffness. Against measured lattices, for 17 dopants in Si, Ge, diamond, GaAs, GaSb and two oxides, the median error in the strain over the dopants' density was 0.25 Å³, or 9%, with every sign right, which passed our check. In those oxides, Nb's in SrTiO₃ was 1% too large, and Sn's in In₂O₃ 37% too small. It has no layered host."], "members": [{"member": "Be", "note": "In TASK the conduction edge is another state than in the other methods.", "r²SCAN": -3.68}, {"member": "C", "note": "It lowers its site's symmetry to the point group m. Another site or form lies close, and the other methods might prefer it. In r²SCAN, TASK and LAK it has a moment. In r²SCAN, TASK and LAK other states lie between the host's edges, so the cell's own gap is narrower. In TASK the conduction edge is another state than in the other methods.", "r²SCAN": -5.59}, {"member": "Mg", "note": "In TASK the conduction edge is another state than in the other methods.", "r²SCAN": 2.7}, {"member": "Zn", "note": "In TASK the conduction edge is another state than in the other methods.", "r²SCAN": -0.14}, {"member": "Ge", "note": "In r²SCAN, TASK and LAK it has a moment. In r²SCAN, TASK and LAK other states lie between the host's edges, so the cell's own gap is narrower. In TASK the conduction edge is another state than in the other methods.", "r²SCAN": 1.9}, {"member": "Cd", "note": "In TASK the conduction edge is another state than in the other methods.", "r²SCAN": 3.37}, {"member": "Sn", "note": "In r²SCAN, TASK and LAK it has a moment. In r²SCAN its carriers are neither clearly free nor clearly bound. In TASK and LAK other states lie between the host's edges, so the cell's own gap is narrower. In TASK the conduction edge is another state than in the other methods.", "r²SCAN": 5.14}]}, {"quantity": "the scattering potential for holes, in eV Å³", "methods_and_checks": ["Plane-wave PAW calculations in VASP 6.6.1 (our patched build) of ordered supercells with the undoped lattice, on r²SCAN's structures (with rVV10 in a layered host), with no spin–orbit coupling. Our own script unfolds their bands onto the host's. The array folds host states near the valence edge onto each other, and the dopant's self-consistent potential mixes them. The scattering potential is the root-mean-square matrix element between those that first become nearly level, about 0.17 eV from the edge and 0.48 Å⁻¹ apart, times the cell's volume. Where a second band is nearly level at the same wavevector, the mean includes the element with it too, which may be zero by symmetry. In the Born approximation the rate of scattering between them goes as its square. It isn't a mobility, and says nothing of scattering between other states. It's left out where the dopant mixes them strongly with further levels. It hasn't been checked against measurements."], "members": [{"member": "Be", "note": "In TASK the conduction edge is another state than in the other methods.", "r²SCAN": 99.0, "TASK": 110.0, "LAK": 110.0}, {"member": "Mg", "note": "In TASK the conduction edge is another state than in the other methods.", "r²SCAN": 100.0, "TASK": 110.0, "LAK": 100.0}, {"member": "Zn", "note": "In TASK the conduction edge is another state than in the other methods.", "r²SCAN": 140.0, "TASK": 150.0, "LAK": 150.0}, {"member": "Cd", "note": "In TASK the conduction edge is another state than in the other methods.", "r²SCAN": 160.0, "TASK": 170.0, "LAK": 170.0}], "agreement": {"margin": 10.0, "all methods": {"on_each_member's_sign": {"agree": 4, "disagree": 0}, "on_each_pair's_order": {"agree": 5, "disagree": 0, "too_close_to_tell": 1}}, "TASK against r²SCAN": {"on_each_member's_sign": {"agree": 4, "disagree": 0}, "on_each_pair's_order": {"agree": 5, "disagree": 0, "too_close_to_tell": 1}, "mean_difference": 10.2, "mean_absolute_difference_as_percent_of_the_mean_size": 8.2, "mean_absolute_difference_in_changes_between_members_as_percent_of_their_mean_size": 1.3}, "LAK against r²SCAN": {"on_each_member's_sign": {"agree": 4, "disagree": 0}, "on_each_pair's_order": {"agree": 5, "disagree": 0, "too_close_to_tell": 1}, "mean_difference": 7.75, "mean_absolute_difference_as_percent_of_the_mean_size": 6.2, "mean_absolute_difference_in_changes_between_members_as_percent_of_their_mean_size": 14.8}}}]}